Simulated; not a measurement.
{"formula": "Ba2GdPuO6", "space_group": "Fm-3m", "property": "relaxed structure and formation energy", "method": {"name": "r²SCAN", "program": "dft", "known_error": "On compounds of Pa to Cm in our tests, with or without rVV10, it missed over 50 measured formation enthalpies by 0.07 to 0.08 eV per atom and 147 volumes by 2.2% on average."}, "notes": ["A learned potential took the relaxation's first steps, and DFT finished it. No distortion of lower symmetry was looked for, except any that an order of spins or orbitals brings, so the crystal may be unstable against one.", "In our tests the cohesive energies of Th to Cm missed by up to 1 eV per atom.", "The density takes Pu's mass number as 244.", "A partly filled 5f shell has several states in r²SCAN, and a calculation can end in one that is up to 0.1 eV per atom above the lowest, with another gap and another ranking of the magnetic orders.", "The moments on plutonium are the spins alone, without the orbital moment, which opposes the spin and is usually as large or larger. The real moments on plutonium, and their order, may be quite different, or they may vanish.", "Plutonium has no stable isotope, so this crystal is radioactive.", "Its gap is called direct or indirect in the zone of the magnetic cell, which is twice as large as the crystal's primitive cell and folds its bands. r²SCAN puts the filled 5f levels of plutonium too high and the empty ones too low, so the real gap may be much wider than r²SCAN's, as it was by 1.5 to 2 eV in our tests of three dioxides.", "r²SCAN can choose the wrong magnetic order, or give one to a crystal that really has none."], "values": {"formation_energy_eV_per_atom": -3.302, "cohesive_energy_eV_per_atom": 6.14, "band_gap_eV": 1.34, "gap_is_direct": true, "least_direct_gap_eV": 1.34, "density_g_per_cm3": 7.63, "volume_Å3_per_atom": 16.8, "magnetic_order": "antiferromagnetic", "kind_of_order_is_decided_in_this_method": null, "net_moment_μB_per_formula_unit": 0.0, "dimensions_of_bonding": 3, "is_polar": false, "nearest_neighbours_Å": {"Pu–O": 2.13, "Gd–O": 2.25, "Ba–O": 3.1}, "neighbours": {"Ba": "12 O at 3.10 Å [BaO₁₂ cuboctahedron]", "Gd": "6 O at 2.25 Å [GdO₆ octahedron]", "Pu": "6 O at 2.13 Å [PuO₆ octahedron]", "O": "1 Pu at 2.13 Å, 1 Gd at 2.25 Å and 4 Ba at 3.10 Å"}, "shortest_distances_of_other_pairs_Å": {"Ba–Gd": 3.79, "Ba–Pu": 3.79}}, "structure": {"cell": {"a": 8.76}, "sites": [["Ba", "8c", 0.25, 0.25, 0.25], ["Gd", "4a", 0, 0, 0], ["Pu", "4b", 0.5, 0.5, 0.5], ["O", "24e", 0.2574, 0, 0]], "relaxed_in": "r²SCAN", "before_relaxation": {"source": "a guess, made by putting other elements into another crystal's structure, and relaxing or resizing it with learned potentials", "space_group": "Fm-3m", "cell": {"a": 8.738}, "sites": [["Ba", "8c", 0.25, 0.25, 0.25], ["Gd", "4a", 0, 0, 0], ["Pu", "4b", 0.5, 0.5, 0.5], ["O", "24e", 0.2582, 0, 0]]}}, "notes_on_the_results": {"notes": ["Through its 12 O, Ba shares faces with 6 Ba, 4 Gd and 4 Pu, and corners with 12 Ba. Through its 6 O, Gd shares faces with 8 Ba, and corners with 6 Pu. Through its 6 O, Pu shares faces with 8 Ba, and corners with 6 Gd.", "The formation energy is relative to bcc Ba, ferromagnetic hcp Gd, distorted δ-Pu (not its usual form, antiferromagnetic in r²SCAN, unlike the real metal) and O₂ molecules.", "No energy above the hull was calculated in this method.", "The last search of the magnetic orders tried none in which only some of the spins reverse from cell to cell, and such an order may be as low.", "The f electrons can settle in several states here, and a plain start needn't reach the lowest. So after a first relaxation and search of the magnetic orders, the DFT code searched for it, on coarse settings and with no symmetry imposed. The r²SCAN structure and order were then found again, starting from that search's orbitals. A lower state may still exist, as in a larger cell. Each search of the orbitals was also tried with a negligible U, of 10⁻⁶ eV, which can change where it ends. The crystal isn't compared with competing phases, since their orbitals weren't searched in that way. The ground state wasn't run with spin–orbit coupling, since such a run can't be started from chosen orbitals here."]}, "run_times": {"relaxation_and_ground_state": ["The learned potential PET-OMat, first guess at the structure, which DFT may not use (10 atoms): 11 s on 4 vCPUs (AMD EPYC).", "r²SCAN single point, 32 runs (spin-polarised): from 14 s (10 atoms, 4×4×4 k-mesh, light settings) to 7.3 min (20 atoms, 64 k-points) on 4 vCPUs (Intel Xeon), summing to 54 min.", "r²SCAN single point, 16 runs (spin-polarised): from 6 s (10 atoms, 4×4×4 k-mesh, light settings) to 4.0 min (40 atoms, 32 k-points, light settings) on 16 vCPUs, summing to 19 min.", "r²SCAN single point (10 atoms, 5×5×5 k-mesh, spin-polarised): 29 s on 8 vCPUs (Intel Xeon).", "r²SCAN relaxation, 7 runs (spin-polarised): from 12 s (10 atoms, 6×6×6 k-mesh, 4 steps) to 3.9 min (20 atoms, 108 k-points, 4 steps) on 16 vCPUs, summing to 15 min.", "r²SCAN relaxation, 3 runs (10 atoms, spin-polarised): from 40 s (4×4×4 k-mesh, 5 steps) to 15 min (6×6×6 k-mesh, 4 steps) on 4 vCPUs (Intel Xeon), summing to 25 min.", "r²SCAN search for the lowest filling of the orbitals, 2 runs (10 atoms, 16 k-points, spin-polarised, light settings): 51 to 66 s each on 8 vCPUs (Intel Xeon).", "r²SCAN search for the lowest filling of the orbitals, 4 runs (spin-polarised, light settings): from 57 s to 6.8 min (both of those: 10 atoms, 16 k-points) on 4 vCPUs (Intel Xeon), summing to 15 min.", "r²SCAN single point with band energies, 2 runs (20 atoms, 108 k-points, spin-polarised): 7.1 min (bands at 69 k-points) and 9.2 min (bands at 39 k-points) on 4 vCPUs (Intel Xeon).", "Together these used 17 vCPU-hours."]}}